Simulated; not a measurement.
{"formula": "U3Fe2Ge7", "space_group": "Cmmm", "property": "plasma frequency and Fermi velocity", "method": {"name": "r²SCAN", "program": "Our DFT code and BoltzTraP2 26.3.1", "known_error": "In our tests on 28 metals, its plasma frequencies missed the measured ones by 13% in the median and were mostly too high, most of all in the magnets Fe and FeSn, at 1.7 and 2.6 times the measured."}, "notes": ["BoltzTraP2 interpolated the bands from 1116 irreducible k-points. The sums over the Fermi surface are at 300 K, without spin–orbit coupling. The plasma frequency is Drude's, unscreened. All electrons are taken to have one mean free path λ, which isn't calculated. Correlations that make electrons heavier are left out.", "In reality an actinide's 5f bands are much changed by spin–orbit coupling and by correlation, which are left out, so these figures are only a rough guide wherever those bands reach the Fermi level.", "These are the figures of the magnetic order that is given, and can change much with that order.", "The remaining notes are on the crystal's structure and ground state.", "r²SCAN puts the magnetic metals Cr, Fe and Co too low in energy beside many of their compounds, so one that has been made can seem unstable, most of all where that element is among its competing phases.", "A partly filled 5f shell has several states in r²SCAN, and a calculation can end in one that is up to 0.1 eV per atom above the lowest, with another gap and another ranking of the magnetic orders. In our tests, r²SCAN's volumes for metals with moments on uranium ran from 4% too small to 7% too large.", "DFT can miss strong correlation in the 5f bands of uranium, so the real states at the Fermi level may be quite different.", "r²SCAN can give a metal moments that are too large, or that the real one lacks, and can choose the wrong order."], "caution": "The crystal's structure or ground state is in some doubt; see the notes after the results.", "structure": {"cell": {"a": 4.166, "b": 25.148, "c": 4.246}, "sites": [["U", "2a", 0, 0, 0], ["U", "4j", 0, 0.3162, 0.5], ["Fe", "4i", 0, 0.1256, 0], ["Ge", "2c", 0.5, 0, 0.5], ["Ge", "4i", 0, 0.2193, 0], ["Ge", "4i", 0, 0.414, 0], ["Ge", "4j", 0, 0.0868, 0.5]], "relaxed_in": "r²SCAN", "starting_structure": "a measured one from the Crystallography Open Database"}, "values": {"plasma_frequency_eV": 2.52, "rms_fermi_velocity_1e5_m_per_s": 2.76, "resistivity_times_mean_free_path_1e-16_ohm_m2": 26.4, "lowest_plasma_frequency_eV": 1.55, "highest_plasma_frequency_eV": 2.92, "resistivity_times_mean_free_path_along_best_axis_1e-16_ohm_m2": 20.1, "resistivity_times_mean_free_path_along_worst_axis_1e-16_ohm_m2": 67.1, "spin_polarisation_of_current_percent": -40}, "ground_state": {"method": "r²SCAN", "program": "our DFT code", "energy_above_hull_meV_per_atom": 9, "magnetic_order": "ferrimagnetic"}, "repeats": [{"of": "a sum over the Fermi surface", "report": ["Fermi surface at 300 K, on the structure that our DFT code relaxed, by BoltzTraP2 on VASP's bands in r²SCAN without spin–orbit coupling.", "The plasma frequency is 2.92 eV along c, 2.89 along a and 1.53 along b, with a root mean square of 2.53. The root-mean-square velocity is 2.79 × 10⁵ m/s.", "With one mean free path for all electrons, the resistivity times that path is 19.7 × 10⁻¹⁶ Ω m² along a, 21.7 along c and 70.3 along b, with a harmonic mean of 27.0.", "The mean plasma frequency is 1.38 eV for the majority spin and 2.12 eV for the minority spin, which add in squares. In this sum the two have 0.45 and 0.13 states per eV and atom, with root-mean-square velocities of 1.72 and 4.91 × 10⁵ m/s. With one relaxation time, the current's spin polarisation is 41%, in favour of the minority spin.", "Each run chooses its own uniform k-mesh, which here has 7,360 points, so part of any difference from another run may be the mesh's.", "In reality an actinide's 5f bands are much changed by spin–orbit coupling and by correlation, which are left out, so these figures are only a rough guide wherever those bands reach the Fermi level."], "run_times": {"this_calculation": ["BoltzTraP2, band interpolation and Boltzmann transport, 4 runs (12 atoms): from 5 s (18 bands, 85 irreducible k-points) to 17 s (18 bands, 1,116 irreducible k-points) on 4 vCPUs (AMD EPYC), summing to 38 s."]}}], "notes_on_the_results": {"notes": ["The plasma frequency is 2.92 eV along c, 2.85 along a and 1.55 along b, with a root mean square of 2.52.", "The resistivity times λ is 20.1 × 10⁻¹⁶ Ω m² along a, 20.4 along c and 67.1 along b, with a harmonic mean of 26.4.", "The mean plasma frequency is 1.38 eV for the majority spin and 2.11 eV for the minority spin, which add in squares. In these sums the two spins have 0.46 and 0.13 states per eV and atom, with root-mean-square velocities of 1.72 and 4.87 × 10⁵ m/s. With one relaxation time, the current's spin polarisation is 40%, in favour of the minority spin.", "The remaining notes are on the crystal's structure and ground state.", "The ground state's moments on uranium are the spins alone, without the orbital moments that spin–orbit coupling brings. The real moments on uranium, and their order, may be quite different, and in many such metals they vanish."]}, "run_times": {"this_property": ["Our DFT code, r²SCAN single point with band energies, 8 runs (12 atoms, 480 k-points, spin-polarised): from 1.8 min (bands at 85 k-points) to 3.3 min (bands at 468 k-points) on 16 vCPUs (AMD EPYC), summing to 19 min.", "BoltzTraP2, band interpolation and Boltzmann transport, 4 runs (12 atoms, 18 bands): from 5 s (85 irreducible k-points) to 12 s (1,116 irreducible k-points) on 4 vCPUs (Intel Xeon), summing to 36 s.", "Together these used 5.2 vCPU-hours."]}}